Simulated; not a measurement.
{"series": "The resistance of grain boundaries in Ag (fcc): the misorientation of the (114) twin, on other planes through [1-10]", "what_changes": "the plane's inclination to (114). A member keeps its usual name, which may be another description of the same boundary.", "about": "These values are gathered from the members' own records, and the series may have further members that aren't given here. A pair of members is compared in the methods that have both. The methods disagree on it if two put it in opposite orders, each by more than any stated margin, and it's otherwise too close to tell if one is within that margin. Signs are counted likewise. A percentage is null where the mean size is within the margin. Agreement between methods doesn't show that they're right.", "quantities": [{"quantity": "the specific resistance at 300 K, in fΩ m²", "methods_and_checks": ["Landauer transmission from plane-wave DFT, in r²SCAN, PBEsol and LAK (the meta-GGA of Lebeda, Aschebrock and Kümmel), across one flat, ordered boundary that r²SCAN relaxed from potentials' proposals. The resistance leaves out the perfect crystals' ballistic one. This method missed its lab check. As a share of what measured polycrystals show for each boundary crossed, which is itself uncertain by up to twofold, the median resistance of clean coincidence boundaries was about 90% in Al, 20% in Cu and 20% in Ni. Against less certain measurements it was about 50% in Au and 80% in Mo. Aluminium's coherent twin resisted 9 times as much as in its one measurement, in each of two programs. Earlier studies by this method missed too, as real boundaries in bulk metals resisted more than the calculated ones."], "members": [{"member": "Σ9 (114)[1-10] symmetric tilt boundary, at 0.0°", "note": "Few or none of the search's random starts led straight to this form, so a lower one may well exist. The bicrystal in which it was searched was distorted even in its grains' middles, so thicker grains may have another form.", "r²SCAN": 0.106, "PBEsol": 0.115, "LAK": 0.102}, {"member": "Σ9 (111)/(-1-15)[1-10] asymmetric tilt boundary, at 35.3°", "r²SCAN": 0.119, "PBEsol": 0.131, "LAK": 0.113}, {"member": "Σ9 (771)/(-5-57)[1-10] asymmetric tilt boundary, at 64.8°", "note": "A lower candidate was set aside, since its grains had distorted to their middles or its relaxation hadn't ended.", "r²SCAN": 0.208, "PBEsol": 0.225, "LAK": 0.198}, {"member": "Σ9 (221)[1-10] symmetric tilt boundary, at 90.0°", "r²SCAN": 0.249, "PBEsol": 0.265, "LAK": 0.236}], "agreement": {"margin": 0.02, "all methods": {"on_each_member's_sign": {"agree": 4, "disagree": 0}, "on_each_pair's_order": {"agree": 5, "disagree": 0, "too_close_to_tell": 1}}, "PBEsol against r²SCAN": {"on_each_member's_sign": {"agree": 4, "disagree": 0}, "on_each_pair's_order": {"agree": 5, "disagree": 0, "too_close_to_tell": 1}, "mean_difference": 0.0135, "mean_absolute_difference_as_percent_of_the_mean_size": 7.9, "mean_absolute_difference_in_changes_between_members_as_percent_of_their_mean_size": 5.4}, "LAK against r²SCAN": {"on_each_member's_sign": {"agree": 4, "disagree": 0}, "on_each_pair's_order": {"agree": 5, "disagree": 0, "too_close_to_tell": 1}, "mean_difference": -0.00825, "mean_absolute_difference_as_percent_of_the_mean_size": 4.8, "mean_absolute_difference_in_changes_between_members_as_percent_of_their_mean_size": 6.0}}}]}